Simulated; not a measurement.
{"formula": "SrFeNiAs2", "space_group": "I-4m2", "property": "relaxed structure and formation energy", "method": {"name": "r²SCAN", "program": "dft", "known_error": "On magnetic metals in our tests, it missed measured formation enthalpies by 0.08 eV per atom and volumes by 2% on average. Its competing phases and elements may have used one too. Put on one zero, their energies agreed within 0.13 meV per atom in nine of ten, but about one magnetic run in fifty ended in another state."}, "notes": ["A learned potential took the relaxation's first steps, and DFT finished it. No distortion of lower symmetry was looked for, except any that an order of spins or orbitals brings, so the crystal may be unstable against one.", "The hull is built from a list of measured and predicted phases of these elements, in the same method. Most of those were relaxed by a learned potential and then loosely by DFT, which in a few left the potential's cell as it was.", "In our tests the cohesive energies of 22 transition metals missed by 0.4 eV per atom on average, and a compound carries its elements' errors in proportion.", "The states at the Fermi level are averaged over about 0.1 eV.", "Our list of phases has no other structure of this formula, so none was compared.", "r²SCAN puts the magnetic metals Cr, Fe and Co too low in energy beside many of their compounds, so one that has been made can seem unstable, most of all where that element is among its competing phases. In our tests, the formation energies of CoSb, Co₂P, Zr₂Co, HfCo₂, FeGe, FeSi and Cr₃Si lay about 0.1 to 0.2 eV per atom above measured ones, but those of Pt's alloys with Cr or Fe (CrPt₃, FePt, FePt₃ and Fe₃Pt) lay about as far below.", "r²SCAN can give a metal moments that are too large, or that the real one lacks, and can choose the wrong order."], "structure": {"cell": {"a": 4.017, "c": 11.758}, "sites": [["Sr", "2a", 0, 0, 0], ["Fe", "2c", 0, 0.5, 0.25], ["Ni", "2d", 0, 0.5, 0.75], ["As", "4e", 0, 0, 0.3563]], "relaxed_in": "r²SCAN", "before_relaxation": {"source": "a calculated one from the Open Quantum Materials Database", "space_group": "I-4m2", "cell": {"a": 4.003, "c": 11.64}, "sites": [["Sr", "2a", 0, 0, 0], ["Fe", "2c", 0, 0.5, 0.25], ["Ni", "2d", 0, 0.5, 0.75], ["As", "4e", 0, 0, 0.3562]]}}, "values": {"formation_energy_eV_per_atom": -0.687, "energy_above_hull_meV_per_atom": 0, "cohesive_energy_eV_per_atom": 4.06, "band_gap_eV": 0.0, "states_at_fermi_level_per_eV_per_atom": 0.47, "unenhanced_sommerfeld_coefficient_mJ_per_K2_per_mol_of_atoms": 1.11, "density_g_per_cm3": 6.16, "volume_Å3_per_atom": 18.97, "magnetic_order": "antiferromagnetic", "kind_of_order_is_decided_in_this_method": true, "net_moment_μB_per_formula_unit": 0.0, "dimensions_of_bonding": 3, "is_polar": false, "nearest_neighbours_Å": {"Fe–As": 2.37, "Ni–As": 2.37, "Sr–As": 3.3}, "neighbours": {"Sr": "8 As at 3.30 Å [SrAs₈ cube]", "Fe": "4 As at 2.37 Å and 4 Ni at 2.84 Å [FeAs₄ tetrahedron, angles 106 to 116°]", "Ni": "4 As at 2.37 Å and 4 Fe at 2.84 Å [NiAs₄ tetrahedron, angles 106 to 116°]", "As": "2 Fe at 2.37 Å, 2 Ni at 2.37 Å and 4 Sr at 3.30 Å"}, "shortest_distances_of_other_pairs_Å": {"Sr–Fe": 3.56, "Sr–Ni": 3.56}, "lowest_mixture_of_other_formulas": [{"formula": "SrFe2As2", "space_group": "I4/mmm", "share_of_atoms": 0.5, "formation_energy_eV_per_atom": -0.642, "structure_is_from": "the Materials Project"}, {"formula": "SrNi2As2", "space_group": "I4/mmm", "share_of_atoms": 0.5, "formation_energy_eV_per_atom": -0.729, "structure_is_from": "the Materials Project"}], "energy_above_that_mixture_meV_per_atom": -1}, "notes_on_the_results": {"notes": ["Through its 8 As, Sr shares faces with 4 Sr, edges with 4 Sr, 4 Fe and 4 Ni, and corners with 8 Fe and 8 Ni. Through its 4 As, Fe shares edges with 4 Sr and 4 Ni, and corners with 8 Sr and 4 Fe (Fe–As–Fe 116°). Through its 4 As, Ni shares edges with 4 Sr and 4 Fe, and corners with 8 Sr and 4 Ni (Ni–As–Ni 116°).", "The formation energy is relative to fcc Sr (ferromagnetic in r²SCAN, unlike the real metal; the moments lower that metal by about 8 meV per Sr atom), ferromagnetic bcc Fe, ferromagnetic fcc Ni and black As (not its usual form)."]}, "run_times": {"relaxation_and_ground_state": ["The learned potential PET-OMat, first guess at the structure, which DFT may not use (5 atoms): 13 s on 4 vCPUs (AMD EPYC).", "r²SCAN single point, 7 runs: from 9 s (5 atoms, 512 k-points, light settings) to 37 s (10 atoms, 256 k-points, spin-polarised, light settings) on 4 vCPUs (AMD EPYC), summing to 2.5 min.", "r²SCAN single point, 3 runs (10 atoms, spin-polarised): from 19 s (560 k-points) to 51 s (256 k-points, light settings) on 16 vCPUs, summing to 91 s.", "r²SCAN relaxation (5 atoms, 400 k-points, spin-polarised, 6 steps): 48 s on 4 vCPUs (AMD EPYC).", "r²SCAN relaxation (10 atoms, 200 k-points, spin-polarised, 5 steps): 17 s on 16 vCPUs (AMD EPYC).", "r²SCAN single point with band energies (10 atoms, 560 k-points, bands at 207 k-points, spin-polarised): 52 s on 16 vCPUs (AMD EPYC).", "Together these used 57 vCPU-minutes."]}}